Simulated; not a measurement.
{"formula": "In2S3", "space_group": "Cmc2_1", "property": "infrared spectrum", "method": {"name": "r²SCAN+rVV10, from the harmonic vibrations at Γ and the Born charges, with the response to a field in r²SCAN", "program": "dft", "known_error": "In our tests of r²SCAN on 200 measured infrared and Raman lines of 41 crystals, half of the frequencies were within 1.6% and nine in ten within 7%, soft ones worst, but no intensity was compared with a measurement."}, "notes": ["By symmetry, the optical modes are 5A2, seen in Raman spectra alone; and 9A1 + 4B1 + 9B2, seen in both Raman and infrared spectra.", "Only a few kinds of bond are examined in naming a mode's motion, so it may also stretch others.", "The lines are at their harmonic, transverse frequencies. Stability away from Γ wasn't calculated. Intensities are areas, averaged over directions and for a mole of the formula as it's written. A relative one has the largest as 100, and is null where symmetry forbids the line. Brackets give the direction of the field that is absorbed. Only the main shares of the kinetic energy are given.", "The remaining notes are on the crystal's structure and ground state.", "The gap in r²SCAN+rVV10 is typically 20 to 30% too narrow, by our tests."], "values": {"infrared_active_lines": 22, "strongest_line_cm-1": 236, "its_intensity_km_per_mol": 377, "total_intensity_km_per_mol": 1805, "highest_polar_longitudinal_frequency_cm-1": 381, "lines": [{"frequency_cm-1": 41, "symmetry": "A2", "relative_intensity": null, "raman_active": true, "kinetic_energy": "In 80%, S 20%"}, {"frequency_cm-1": 43, "symmetry": "A1 (∥ c)", "relative_intensity": 0, "raman_active": true, "kinetic_energy": "In 80%, S 20%"}, {"frequency_cm-1": 49, "symmetry": "B2 (∥ b)", "relative_intensity": 0, "raman_active": true, "kinetic_energy": "In 73%, S 27%"}, {"frequency_cm-1": 71, "symmetry": "A2", "relative_intensity": null, "raman_active": true, "kinetic_energy": "In 86%"}, {"frequency_cm-1": 78, "symmetry": "B2 (∥ b)", "relative_intensity": 0, "raman_active": true, "kinetic_energy": "In 85%"}, {"frequency_cm-1": 78, "symmetry": "B1 (∥ a)", "relative_intensity": 0, "raman_active": true, "kinetic_energy": "In 85%"}, {"frequency_cm-1": 106, "symmetry": "A1 (∥ c)", "relative_intensity": 0, "raman_active": true, "kinetic_energy": "In 81%, S 19%"}, {"frequency_cm-1": 113, "symmetry": "A1 (∥ c)", "relative_intensity": 9, "raman_active": true, "kinetic_energy": "In 71%, S 29%"}, {"frequency_cm-1": 157, "symmetry": "B2 (∥ b)", "relative_intensity": 3, "raman_active": true, "kinetic_energy": "In 77%, S 23%"}, {"frequency_cm-1": 161, "symmetry": "B1 (∥ a)", "relative_intensity": 47, "raman_active": true, "kinetic_energy": "S 90%", "motion": "stretches In–S"}, {"frequency_cm-1": 173, "symmetry": "A2", "relative_intensity": null, "raman_active": true, "kinetic_energy": "S 99%"}, {"frequency_cm-1": 184, "symmetry": "A1 (∥ c)", "relative_intensity": 0, "raman_active": true, "kinetic_energy": "S 96%", "motion": "stretches In–S"}, {"frequency_cm-1": 199, "symmetry": "A1 (∥ c)", "relative_intensity": 72, "raman_active": true, "kinetic_energy": "S 79%, In 21%", "motion": "stretches In–S"}, {"frequency_cm-1": 211, "symmetry": "B2 (∥ b)", "relative_intensity": 0, "raman_active": true, "kinetic_energy": "S 88%"}, {"frequency_cm-1": 221, "symmetry": "B2 (∥ b)", "relative_intensity": 32, "raman_active": true, "kinetic_energy": "S 67%, In 33%"}, {"frequency_cm-1": 236, "symmetry": "B1 (∥ a)", "relative_intensity": 100, "raman_active": true, "kinetic_energy": "S 81%, In 19%", "motion": "stretches In–S"}, {"frequency_cm-1": 243, "symmetry": "A1 (∥ c)", "relative_intensity": 60, "raman_active": true, "kinetic_energy": "S 65%, In 35%"}, {"frequency_cm-1": 244, "symmetry": "A2", "relative_intensity": null, "raman_active": true, "kinetic_energy": "S 82%, In 18%", "motion": "stretches In–S"}, {"frequency_cm-1": 257, "symmetry": "B2 (∥ b)", "relative_intensity": 6, "raman_active": true, "kinetic_energy": "S 90%", "motion": "stretches In–S"}, {"frequency_cm-1": 287, "symmetry": "B2 (∥ b)", "relative_intensity": 21, "raman_active": true, "kinetic_energy": "S 75%, In 25%", "motion": "stretches In–S"}, {"frequency_cm-1": 291, "symmetry": "A1 (∥ c)", "relative_intensity": 7, "raman_active": true, "kinetic_energy": "S 81%, In 19%"}, {"frequency_cm-1": 308, "symmetry": "A1 (∥ c)", "relative_intensity": 10, "raman_active": true, "kinetic_energy": "S 92%", "motion": "stretches In–S"}, {"frequency_cm-1": 310, "symmetry": "B2 (∥ b)", "relative_intensity": 30, "raman_active": true, "kinetic_energy": "S 95%", "motion": "stretches In–S"}, {"frequency_cm-1": 314, "symmetry": "A2", "relative_intensity": null, "raman_active": true, "kinetic_energy": "S 84%, In 16%", "motion": "stretches In–S"}, {"frequency_cm-1": 315, "symmetry": "B1 (∥ a)", "relative_intensity": 42, "raman_active": true, "kinetic_energy": "S 85%", "motion": "stretches In–S"}, {"frequency_cm-1": 360, "symmetry": "A1 (∥ c)", "relative_intensity": 39, "raman_active": true, "kinetic_energy": "S 88%", "motion": "stretches In–S"}, {"frequency_cm-1": 360, "symmetry": "B2 (∥ b)", "relative_intensity": 0, "raman_active": true, "kinetic_energy": "S 90%", "motion": "stretches In–S"}]}, "structure": {"cell": {"a": 3.947, "b": 18.92, "c": 6.377}, "sites": [["In", "4a", 0, 0.1125, 0], ["In", "4a", 0, 0.3326, 0.0503], ["S", "4a", 0, 0.1019, 0.3769], ["S", "4a", 0, 0.2262, 0.7887], ["S", "4a", 0, 0.4382, 0.3229]], "relaxed_in": "r²SCAN+rVV10", "starting_structure": "a calculated one from the Alexandria database"}, "ground_state": {"method": "r²SCAN+rVV10", "program": "dft", "energy_above_hull_meV_per_atom": 20, "magnetic_order": "none"}, "notes_on_the_results": {"notes": ["The Born charges, as means over directions and each element's atoms, are 3.13 for In and −2.09 for S. A line's dipole needn't follow from the mean Born charges, since their principal values run from 1.99 to 4.00 for In and from −2.83 to −1.14 for S.", "The remaining notes are on the crystal's structure and ground state.", "The crystal lies 20 meV per atom above another structure of this formula, a measured one (COD 4000813) in space group I4_1/amd."]}, "run_times": {"this_property": ["r²SCAN+rVV10 finite-difference Γ-point phonons with their ground state (10 atoms, 60 k-points): 48 s on 16 vCPUs (AMD EPYC).", "r²SCAN DFPT permittivity and Born charges with their ground state (10 atoms, 60 k-points, further k-points of its own for the field's response): 35 s on 16 vCPUs (AMD EPYC).", "Together these used 22 vCPU-minutes."]}}